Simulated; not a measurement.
{"material": "amorphous SiO₂/largely crystalline HfO₂ with an oxide layer of 50% La and 50% Lu, at 3.6×10¹⁴ cations/cm²", "family": "thinner and thicker dipole layers between amorphous silica and largely crystalline hafnia", "design": {"dopant": "Lu", "codopant": "La", "share": 50, "cations": 4}, "added_cations_1e14_per_cm2": {"La": 1.81, "Lu": 1.81}, "method": "Learned potentials made this structure. NEP89 quenched the two films, and PET-MAD relaxed them, and then, with every mass set to 25 u, melted the middle of the stack at 5000 K, held it at 3200 K for 4.5 ps, cooled it to 1400 K in 9 ps and then to 100 K, and relaxed it. r²SCAN at 500 eV (PAW, Γ point, dipole correction) then relaxed it for up to 12 steps, towards 0.12 eV/Å. Atoms tagged 0 stayed where the potentials put them, and those tagged 2 moved as one body. The undoped stacks' and crystalline oxides' values were calculated beforehand in the DFT code, with the same PAW files. A threshold shift is the vacuum step of a blank, which is the same stack with a layer of HfO₂, less this stack's. The blank's layer has as many cations as this one. What HSE06 adds to the blank is taken from a blank with eight. No cell was tested for whether bonds still join the silica to the hafnia.", "check_against_measurements": "At this dose the method failed its check. With La, Al and Y, mean shifts from the blank were 0.165 V off, where predicting no shift gives 0.166, though the three came out in the measured order. From the stack with no layer, which wasn't the check's zero, they were 0.05 V off. The measured values were interpolated or scaled from other doses, and the other elements and quantities are unchecked at this one. Measured with La alone, in other stacks: −55 mV for each 10¹⁴/cm² (Suarez-Segovia et al., IEEE Electron Device Letters), and −0.35 V from a cap of unknown dose (Sato et al., VLSI Symposium 2008). No measured shift was compared for Lu.", "limits": "There is no silicon channel, gate metal or fixed charge, and the layer was put at the interface by hand. The potentials have no explicit long-range electrostatics. PET-MAD's energies favour large dipoles more than r²SCAN's do, so it probably exaggerates differences between layers. The slab's free faces can set its gap. The melt's height is fixed by an assumed volume for each oxide, which the added thickness mostly repeats.", "note": "This is one small glass. Its step scatters from glass to glass by 0.6 to 1.2 V, depending on the layer, so only the mean of many is a prediction. A state's shares are as the DFT code divides it among the atoms, and another division would give other shares.", "zero_of_the_shifts": "The blank only adds HfO₂ to HfO₂, which should shift nothing, yet its vacuum step lies 0.21 ± 0.05 V from that of the stack with no layer, for an unknown cause. So the zero of these shifts is unsure by about that much, and those from the blank were mostly more negative than the measured ones.", "threshold_shift_of_all_cells_V": {"mean": -0.319, "standard_error": 0.07, "cells": 128, "mean_from_the_stack_with_no_layer": -0.106}, "r2SCAN": {"vacuum_step_hafnia_less_silica_eV": -1.647, "slab_gap_eV": 4.197, "highest_filled_state_shares": {"Si": 0.0, "O": 0.92, "Hf": 0.04, "Lu": 0.03, "La": 0.01}, "lowest_empty_state_shares": {"Si": 0.01, "O": 0.43, "Hf": 0.55, "Lu": 0.0, "La": 0.0}, "threshold_shift_V": -0.292, "largest_force_left_eV_per_angstrom": 0.065, "dopants": {"La": {"effective_coordination_number": 4.57, "oxygen_bond_angstrom": 2.388, "share_of_its_oxygens_on_Si": 0.55, "share_of_its_oxygens_on_Hf": 0.64}, "Lu": {"effective_coordination_number": 6.14, "oxygen_bond_angstrom": 2.229, "share_of_its_oxygens_on_Si": 0.23, "share_of_its_oxygens_on_Hf": 0.77}}, "Si_O_Si_bridges": 43, "oxygens_on_one_Si": 10, "O_O_bonds": 0}, "structure_from_the_learned_potentials": {"cell_angstrom": [10.5, 10.5, 28.0], "elements": "Si O O Si O O O O O O O O O O Si O O O O Si O Si O Si O O O Si O O Si O Si Si O O O O O Si O O Si Si Si Si Si O O O O O O Si Si O O O Si Si Si Si O O O O O O Si Si O O O O O Hf O O Hf Hf O O O Hf Hf O Hf O Hf O O Hf O O O O O O O O O O Hf Hf O Hf O Hf Hf Hf O O Hf O O O O O O O O Hf O O O O O O Hf O O Hf O Hf Hf O Hf O Hf Hf Hf O O O O Lu O O La La O O O Lu", "tags": "0110000011001011011111110101001001100110111010111110011011000011000001101222211212122212221112222212212111211111211122111211212112221111222121221111111111", "positions_angstrom": [[5.218, 5.362, 8.04], [0.779, 3.226, 10.338], [8.305, 3.958, 9.367], [4.324, 3.213, 6.151], [1.137, 1.319, 5.966], [6.629, 0.207, 6.169], [0.399, 10.289, 8.121], [4.559, 6.758, 7.481], [1.655, 5.356, 8.741], [8.044, 6.69, 16.604], [2.836, 3.386, 5.509], [2.194, 7.564, 6.697], [0.976, 8.049, 9.836], [7.838, 1.337, 8.286], [1.78, 3.75, 9.208], [7.885, 6.633, 9.309], [4.456, 1.588, 6.28], [8.899, 9.097, 9.596], [4.468, 10.398, 13.927], [8.155, 1.575, 12.279], [5.062, 5.559, 9.628], [4.725, 9.549, 9.454], [4.236, 10.006, 10.99], [5.637, 2.918, 11.628], [0.028, 6.51, 5.548], [7.52, 0.07, 12.277], [10.154, 7.907, 7.702], [1.242, 6.406, 9.944], [5.563, 3.87, 5.275], [4.366, 4.037, 7.573], [8.687, 5.476, 15.673], [4.326, 9.26, 6.328], [7.028, 4.199, 5.976], [8.987, 5.422, 9.118], [9.051, 8.992, 13.735], [3.38, 8.829, 8.693], [7.637, 2.713, 6.185], [6.113, 8.651, 9.604], [4.509, 1.836, 12.05], [1.472, 2.885, 6.245], [3.629, 2.072, 18.887], [7.698, 7.984, 11.589], [7.627, 8.097, 9.982], [0.607, 7.782, 6.378], [3.901, 5.012, 10.635], [0.201, 0.11, 6.499], [7.76, 9.022, 12.819], [4.86, 4.362, 11.819], [9.383, 1.746, 13.321], [6.923, 2.646, 12.616], [6.432, 8.73, 13.736], [1.792, 2.91, 7.837], [9.182, 0.542, 6.188], [5.862, 9.885, 14.717], [7.765, 2.432, 9.542], [9.522, 5.233, 7.598], [6.223, 2.618, 10.121], [3.216, 3.679, 10.019], [10.381, 8.952, 8.934], [7.81, 1.194, 6.684], [5.103, 0.162, 6.721], [3.623, 8.076, 7.267], [10.188, 5.845, 10.185], [8.647, 1.814, 10.754], [5.194, 0.178, 8.329], [0.514, 9.245, 5.664], [6.644, 5.122, 7.272], [0.252, 3.848, 5.772], [9.777, 5.136, 6.011], [3.897, 0.381, 12.362], [2.534, 9.814, 16.906], [8.309, 4.967, 5.289], [4.56, 1.321, 16.588], [5.424, 8.442, 20.901], [5.426, 5.723, 20.716], [1.928, 6.978, 22.298], [1.927, 5.724, 20.716], [1.71, 1.856, 17.064], [8.85, 5.813, 18.599], [5.422, 1.722, 22.29], [7.073, 9.748, 18.908], [3.673, 0.429, 22.654], [3.788, 9.958, 19.085], [7.174, 9.56, 21.186], [0.175, 4.315, 21.204], [1.922, 3.198, 20.908], [2.596, 0.715, 15.225], [7.171, 2.87, 22.724], [8.921, 1.722, 22.292], [8.924, 3.201, 20.911], [8.953, 9.465, 16.988], [5.559, 5.492, 18.581], [1.526, 4.586, 16.906], [7.174, 8.124, 22.72], [1.918, 0.474, 20.703], [8.928, 5.729, 20.722], [8.921, 0.476, 20.703], [1.926, 8.444, 20.9], [10.476, 6.985, 18.043], [0.172, 2.869, 22.725], [5.423, 0.472, 20.702], [5.23, 7.245, 17.683], [3.674, 4.312, 21.196], [2.095, 0.588, 18.631], [0.107, 4.537, 19.091], [0.604, 8.761, 16.986], [3.676, 8.126, 22.719], [1.738, 5.823, 18.613], [3.623, 7.867, 16.555], [0.075, 3.047, 17.488], [6.967, 0.5, 15.07], [3.585, 4.874, 18.939], [5.425, 6.976, 22.299], [9.218, 1.734, 16.665], [2.439, 7.577, 18.108], [5.438, 4.148, 17.108], [7.171, 0.428, 22.659], [3.678, 5.681, 22.671], [1.656, 7.757, 15.534], [3.502, 6.046, 15.818], [2.697, 2.603, 14.88], [3.675, 9.561, 21.182], [7.083, 1.672, 18.235], [1.653, 4.812, 13.404], [7.175, 5.681, 22.676], [0.725, 10.397, 15.402], [8.925, 8.447, 20.908], [10.433, 1.796, 18.966], [8.795, 0.587, 18.429], [5.425, 3.197, 20.905], [0.182, 5.682, 22.68], [1.921, 1.722, 22.291], [5.422, 9.098, 16.096], [5.194, 0.892, 18.549], [1.598, 5.742, 15.082], [7.644, 4.634, 14.848], [0.176, 9.563, 21.184], [0.17, 0.428, 22.66], [8.927, 6.979, 22.305], [7.046, 8.296, 17.475], [7.174, 4.315, 21.202], [10.094, 5.884, 15.065], [3.672, 2.87, 22.72], [0.179, 8.125, 22.718], [2.388, 0.586, 12.921], [3.484, 3.29, 16.934], [2.644, 6.109, 10.896], [9.053, 4.443, 16.991], [1.231, 2.856, 12.549], [6.969, 2.79, 16.01], [7.338, 7.08, 18.995], [0.426, 9.771, 18.81], [7.259, 4.515, 19.11], [9.239, 0.203, 14.912]]}, "structure_after_r2SCAN": {"cell_angstrom": [10.5, 10.5, 28.0], "elements": "Si O O Si O O O O O O O O O O Si O O O O Si O Si O Si O O O Si O O Si O Si Si O O O O O Si O O Si Si Si Si Si O O O O O O Si Si O O O Si Si Si Si O O O O O O Si Si O O O O O Hf O O Hf Hf O O O Hf Hf O Hf O Hf O O Hf O O O O O O O O O O Hf Hf O Hf O Hf Hf Hf O O Hf O O O O O O O O Hf O O O O O O Hf O O Hf O Hf Hf O Hf O Hf Hf Hf O O O O Lu O O La La O O O Lu", "tags": "0110000011001011011111110101001001100110111010111110011011000011000001101222211212122212221112222212212111211111211122111211212112221111222121221111111111", "positions_angstrom": [[5.218, 5.362, 8.04], [0.616, 3.247, 10.166], [8.284, 3.962, 9.373], [4.324, 3.213, 6.151], [1.137, 1.319, 5.966], [6.629, 0.207, 6.169], [0.399, 10.289, 8.121], [4.559, 6.758, 7.481], [1.624, 5.407, 8.709], [8.019, 6.502, 16.193], [2.836, 3.386, 5.509], [2.194, 7.564, 6.697], [0.976, 8.079, 9.839], [7.838, 1.337, 8.286], [1.712, 3.804, 9.157], [7.878, 6.606, 9.176], [4.456, 1.588, 6.28], [8.89, 9.065, 9.59], [4.354, 10.324, 13.704], [8.007, 1.412, 12.186], [5.032, 5.526, 9.629], [4.752, 9.502, 9.386], [4.28, 9.901, 10.907], [5.512, 2.845, 11.538], [0.028, 6.51, 5.548], [7.486, -0.128, 12.105], [10.154, 7.907, 7.702], [1.229, 6.438, 9.939], [5.563, 3.87, 5.275], [4.366, 4.037, 7.573], [8.673, 5.325, 15.23], [4.326, 9.26, 6.328], [7.028, 4.199, 5.976], [8.99, 5.41, 9.106], [8.867, 8.693, 13.624], [3.38, 8.829, 8.693], [7.637, 2.713, 6.185], [6.129, 8.608, 9.459], [4.32, 1.789, 11.844], [1.472, 2.885, 6.245], [3.597, 1.819, 18.456], [7.572, 7.787, 11.454], [7.613, 8.04, 9.869], [0.607, 7.782, 6.378], [3.851, 5.014, 10.637], [0.201, 0.11, 6.499], [7.609, 8.811, 12.678], [4.81, 4.307, 11.795], [9.218, 1.615, 13.236], [6.727, 2.408, 12.573], [6.226, 8.598, 13.534], [1.792, 2.91, 7.837], [9.182, 0.542, 6.188], [5.721, 9.796, 14.505], [7.726, 2.446, 9.511], [9.522, 5.233, 7.598], [6.173, 2.624, 10.056], [3.099, 3.707, 10.037], [10.381, 8.952, 8.934], [7.81, 1.194, 6.684], [5.103, 0.162, 6.721], [3.623, 8.076, 7.267], [10.17, 5.885, 10.173], [8.569, 1.79, 10.726], [5.194, 0.178, 8.329], [0.514, 9.245, 5.664], [6.644, 5.122, 7.272], [0.252, 3.848, 5.772], [9.777, 5.136, 6.011], [3.794, 0.303, 12.166], [2.463, 9.601, 16.523], [8.309, 4.967, 5.289], [4.415, 1.146, 16.124], [5.361, 8.204, 20.455], [5.362, 5.485, 20.271], [1.864, 6.739, 21.852], [1.863, 5.486, 20.271], [1.638, 1.64, 16.671], [8.79, 5.589, 18.16], [5.359, 1.484, 21.844], [7.013, 9.528, 18.515], [3.609, 0.191, 22.209], [3.727, 9.7, 18.653], [7.11, 9.321, 20.741], [0.111, 4.076, 20.758], [1.858, 2.959, 20.462], [2.484, 0.563, 14.901], [7.107, 2.631, 22.278], [8.858, 1.484, 21.846], [8.86, 2.962, 20.465], [8.872, 9.258, 16.636], [5.497, 5.255, 18.14], [1.459, 4.364, 16.488], [7.11, 7.885, 22.274], [1.854, 0.235, 20.257], [8.864, 5.49, 20.277], [8.857, 0.237, 20.258], [1.862, 8.206, 20.454], [10.434, 6.747, 17.62], [0.108, 2.63, 22.28], [5.359, 0.233, 20.256], [5.209, 6.989, 17.222], [3.61, 4.074, 20.751], [2.036, 0.361, 18.218], [0.036, 4.311, 18.655], [0.558, 8.534, 16.582], [3.612, 7.887, 22.273], [1.673, 5.594, 18.179], [3.565, 7.66, 16.184], [0.011, 2.821, 17.083], [6.886, 0.351, 14.795], [3.524, 4.626, 18.487], [5.361, 6.737, 21.853], [9.136, 1.538, 16.299], [2.389, 7.352, 17.72], [5.391, 3.947, 16.649], [7.107, 0.189, 22.213], [3.614, 5.442, 22.226], [1.673, 7.567, 15.124], [3.465, 5.806, 15.48], [2.498, 2.463, 14.498], [3.611, 9.322, 20.737], [6.983, 1.444, 17.81], [1.646, 4.678, 12.98], [7.112, 5.442, 22.231], [0.632, 10.151, 15.067], [8.862, 8.208, 20.463], [10.373, 1.581, 18.569], [8.702, 0.388, 18.041], [5.361, 2.958, 20.459], [0.119, 5.443, 22.234], [1.857, 1.484, 21.845], [5.316, 9.039, 15.902], [5.124, 0.609, 18.054], [1.592, 5.551, 14.676], [7.636, 4.528, 14.356], [0.112, 9.324, 20.739], [0.106, 0.189, 22.214], [8.864, 6.741, 21.859], [7.004, 8.076, 17.086], [7.11, 4.076, 20.756], [10.097, 5.738, 14.672], [3.608, 2.631, 22.274], [0.115, 7.887, 22.273], [2.258, 0.409, 12.648], [3.427, 3.118, 16.526], [2.649, 6.174, 10.846], [9.007, 4.242, 16.519], [1.059, 2.682, 12.3], [6.96, 2.68, 15.548], [7.295, 6.864, 18.587], [0.375, 9.538, 18.394], [7.209, 4.287, 18.651], [9.145, -0.031, 14.671]]}, "run_times": ["melt and quench of 2 cells with the learned potential PET-MAD, 64 runs (154 atoms): 2,233 to 4,545 s each on 4 vCPUs (AMD EPYC, Intel Xeon).", "r²SCAN relaxation, 128 runs (154 atoms): 103 to 852 s each on 16 vCPUs (AMD EPYC, Intel Xeon).", "HSE06 single point, 4 runs (154 atoms): 422 to 694 s each on 16 vCPUs (AMD EPYC)."]}